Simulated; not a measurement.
{"formula": "Ag2InGeS4", "space_group": "I-4", "property": "Bader charges", "method": {"name": "r²SCAN, with Bader's analysis of the density", "program": "our DFT code", "known_error": "In our tests on over 100 crystals, our DFT code's and VASP's mean charges of an element differed by 0.01 e in the median, and by about 0.3 e at most, in perchlorates, where our DFT code's match a calculation with all the electrons."}, "notes": ["A Bader charge is not an oxidation state: in a salt it's usually smaller, and in an alloy it also counts how the atoms share the space.", "Our own script averages the atoms' charges, and gives any maximum of the density on a bond between two like atoms of a non-metal or metalloid to those atoms.", "Electrons between the atoms, as in an electride, count as an atom's unless the density has a maximum there."], "values": {"mean_charges_e": {"Ag": 0.43, "In": 1.31, "Ge": 1.09, "S": -0.81}, "mean_basin_volumes_Å3": {"Ag": 22.7, "In": 19.5, "Ge": 17.2, "S": 27.5}}, "structure": {"cell": {"a": 5.846, "c": 11.248}, "sites": [["Ag", "2a", 0, 0, 0], ["Ag", "2c", 0, 0.5, 0.25], ["In", "2b", 0, 0, 0.5], ["Ge", "2d", 0, 0.5, 0.75], ["S", "8g", 0.2339, 0.2564, 0.6289]], "relaxed_in": "r²SCAN", "starting_structure": "a calculated one from the Alexandria database"}, "ground_state": {"method": "r²SCAN", "program": "our DFT code", "energy_above_hull_meV_per_atom": 108, "magnetic_order": "none"}, "run_times": {"this_property": ["Our DFT code, r²SCAN single point with Bader charges (8 atoms, 432 k-points): 28 s on 4 vCPUs (AMD EPYC)."]}}